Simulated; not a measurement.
{"formula": "BaInGaF6", "space_group": "P3m1", "property": "point defect", "of": {"defect": "In on Ga's site"}, "method": {"name": "r²SCAN supercell at one k-point, searched from several starting structures in PBEsol, corrected for its size, and set against HSE06's band edges", "program": "VASP 6.6.1, with our DFT code for the band edges and the permittivity, and pydefect 0.10.1 for the correction"}, "notes": ["Charges from +2 to −2 were calculated, in a supercell of 54 atoms whose images lie 9.9 Å apart. There, at one mean-value k-point, away from Γ, VASP relaxed 16 defect structures with PBEsol, and then, with r²SCAN, the best at each charge that the defect held. A relaxation stops, often at its first step in the second functional, once it is predicted to gain under 4 meV more in the first or 8 meV in the second, and that gain is counted. One that runs out of steps may have up to 50 meV left. The size correction (after Kumagai and Oba) uses a static permittivity of 19 to 29 by axis.", "An electron that might trap itself beside it wasn't sought. Only the nearest neighbours are listed, so longer bonds may be left out.", "The remaining notes are on the crystal's structure and ground state.", "The gap of a halide in r²SCAN is typically 25 to 35% too narrow, by our tests."], "caution": "Some of these results are doubtful; see the notes after them.", "structure": {"cell": {"a": 5.736, "c": 4.709}, "sites": [["Ba", "1a", 0, 0, 0], ["In", "1b", "1/3", "2/3", 0.4682], ["Ga", "1c", "2/3", "1/3", 0.6732], ["F", "3d", 0.5093, 0.4907, 0.9032], ["F", "3d", 0.8302, 0.1698, 0.4653]], "relaxed_in": "r²SCAN", "starting_structure": "a calculated one from the Alexandria database"}, "values": {"stable_charges": null, "transition_levels": null, "formation_energy_with_fermi_level_at_valence_band_top_eV": null, "formation_energy_with_fermi_level_in_mid_gap_eV": null}, "ground_state": {"method": "r²SCAN", "program": "our DFT code", "energy_above_hull_meV_per_atom": 43, "magnetic_order": "none"}, "notes_on_the_results": {"notes": ["The band edges are HSE06's, by our DFT code, 4.8 eV apart. Aligned by the mean electrostatic potential, HSE06's valence-band top lies 0.38 eV below r²SCAN's, and its conduction-band bottom 0.28 eV above r²SCAN's, whose gap is 4.15 eV with the supercell's settings. Unless it is said below, a deep level stays put while those edges move, so its depth changes by that edge's shift.", "The defect's levels aren't settled, since at a charge of +2 and −2 the whole cell rearranged. Started from the same rearrangement, the perfect supercell gains nothing that matters in PBEsol, so the rearrangement is the defect's own, and reaches too far for this cell.", "The study goes on without counting those runs of the defect, so none of the numbers below is settled. That leaves no calculated state at a charge of −2, though one there may be stable. It may lie far lower, so any formation energy below may be far too high, and any charge beyond those that were calculated is a guess. As the Fermi level rises through the gap, the defect's charge goes from +1 to 0, then −1. (+1/0) lies 1.43 eV above the valence-band top and 3.38 eV below the conduction-band bottom: its hole traps itself on a single In (one with 9 F neighbours). That comes from the closed shell's own orbital, counted from the band edge, which avoids the self-interaction that spreads such a carrier. This level moves with that edge, so HSE06's shift is no part of its depth. This study doesn't try the perfect crystal, which may trap a hole as deeply by itself. (0/−1) lies 3.55 eV above the valence-band top and 1.26 eV below the conduction-band bottom.", "At a charge of 0, it has 6 F at 2.07 Å, where Ga had 6 F at 1.90 Å. At a charge of −1, with one unpaired electron and 52% of the atoms' spin on one In, it has 6 F at 2.24 Å, where Ga had 6 F at 1.90 Å, and lies 0.3 Å off the site. At a charge of +1 the defect has the trapped hole. 64% of its orbital is on one In. The In's 9 bonds to F, of 2.68 to 2.92 Å, change by between −0.45 and +0.14 Å. The In moves 0.45 Å relative to those neighbours.", "Formation energy, not settled: 0.37 eV with the Fermi level in mid-gap (−1.06 eV at the valence-band top and −0.89 eV at the conduction-band bottom), under the conditions of growth that favour the defect most, with chemical potentials, counted from the elements at 0 K, of 0.00 eV for In and −0.51 eV for Ga, in equilibrium with elemental In, solid InF₂ from Alexandria, solid BaGaF₅ from the Materials Project and solid BaIn₂F₈ from Alexandria. Under the conditions that favour it least, it costs 0.12 eV more. Where the energy is below zero, the defect would form until it had moved the Fermi level. These energies put the crystal 43 meV per atom above its competing phases of other formulas, so it is taken as level with them, which narrows the chemical potentials' range or fixes them.", "At a charge of +1 the defect can capture an electron from the conduction-band bottom, which frees 3.38 eV. Its luminescence isn't settled, since its levels aren't, so these numbers are only for information. The atoms then move, by 5.7 amu^½ Å in mass-weighted distance, and give 1.68 eV to phonons, so the emission peaks at 1.70 eV. Of that relaxation, 0.65 eV is the correction for the cell's size, mostly for the ions' polarisation beyond it. The motion and its forces are only those within the cell. By the forces that set off that motion, the phonons' mean energy is 36 meV, and so the Huang–Rhys factor is 47. That makes the band 0.58 eV wide at half its height in the cold, and 0.75 eV at 300 K. The two states' parabolas cross 0.43 eV up, which is the classical barrier to capture without light. Any error in HSE06's gap passes into these energies.", "At a charge of +2 and −2 at least one starting structure didn't settle, or rearranged the whole cell, and is left out.", "These further numbers aren't settled. States at a charge of +2 and −2 aren't counted, since the whole cell rearranged. If they are counted, then by r²SCAN's own states, at +2, +1, 0, −1 and −2, without the trapped one, (+2/0) lies 0.99 eV above the valence-band top, and (0/−2) lies 1.77 eV below the conduction-band bottom."], "on_the_method": {"known_error": "This sort of defect wasn't checked systematically, but donors' levels deeper than 0.1 eV were 0.4 eV from measured ones on average, and anion vacancies' 0.6 eV; formation energies were 0.5 eV off for Schottky and Frenkel pairs, nearly all in halides, and a like calculation of neutral oxygen vacancies was 0.8 eV off."}}, "run_times": {"this_property": ["Our DFT code, r²SCAN single point (9 atoms, 80 k-points): 8 s on 4 vCPUs (Intel Xeon).", "Our DFT code, HSE06 single point (9 atoms, 48 k-points): 15 s on 16 vCPUs (Intel Xeon).", "Our DFT code, r²SCAN single point with band energies (9 atoms, 150 k-points, bands at 4 k-points): 9 s on 4 vCPUs (Intel Xeon).", "Our DFT code, r²SCAN DFPT Γ-point phonons, permittivity and Born charges with their ground state (9 atoms, 80 k-points, further k-points of its own for the field's response): 34 s on 16 vCPUs (Intel Xeon).", "pydefect, finite-size charge corrections, 22 runs: 2 to 3 s each on 4 vCPUs, summing to 46 s.", "Its runs, timed or not, include those on the perfect crystal, and any on an element, but not those behind its hull of competing phases."]}}